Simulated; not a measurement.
{"formula": "Ag4PdF5", "space_group": "I4/m", "property": "Bader charges", "method": {"name": "r²SCAN, with Bader's analysis of the density", "program": "our DFT code", "known_error": "In our tests on over 100 crystals, our DFT code's and VASP's mean charges of an element differed by 0.01 e in the median, and by about 0.3 e at most, in perchlorates, where our DFT code's match a calculation with all the electrons."}, "notes": ["A Bader charge is not an oxidation state: in a salt it's usually smaller, and in an alloy it also counts how the atoms share the space.", "Our own script averages the atoms' charges, and gives any maximum of the density on a bond between two like atoms of a non-metal or metalloid to those atoms.", "Electrons between the atoms, as in an electride, count as an atom's unless the density has a maximum there.", "The remaining notes are on the crystal's structure and ground state.", "Without a U, r²SCAN can turn an insulating oxide or halide with moments into a metal.", "r²SCAN can give a metal moments that are too large, or that the real one lacks, and can choose the wrong order."], "caution": "The crystal's structure or ground state is in some doubt; see the notes after the results.", "values": {"mean_charges_e": {"Ag": 0.57, "Pd": 1.31, "F": -0.72}, "mean_basin_volumes_Å3": {"Ag": 17.9, "Pd": 13.8, "F": 12.3}}, "structure": {"cell": {"a": 8.42, "c": 4.142}, "sites": [["Ag", "8h", 0.1434, 0.4113, 0], ["Pd", "2a", 0, 0, 0], ["F", "2b", 0, 0, 0.5], ["F", "8h", 0.1354, 0.781, 0]], "relaxed_in": "r²SCAN", "starting_structure": "a calculated one from the Alexandria database"}, "ground_state": {"method": "r²SCAN", "program": "our DFT code", "energy_above_hull_meV_per_atom": 38, "magnetic_order": "antiferromagnetic"}, "notes_on_the_results": {"notes": ["The remaining notes are on the crystal's structure and ground state.", "Against the structure on which the magnetic orders were first compared, the lowest one's relaxation strains the crystal by up to 2.8% and shifts atoms by up to 0.09 Å."]}, "run_times": {"this_property": ["Our DFT code, r²SCAN single point with Bader charges (20 atoms, 324 k-points, spin-polarised): 86 s on 16 vCPUs (AMD EPYC)."]}}